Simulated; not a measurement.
{"formula": "ZnCrAs2O7", "space_group": "P2_1/c", "property": "Bader charges", "method": {"name": "r²SCAN+U (U = 1 eV on Cr), with Bader's analysis of the density", "program": "our DFT code", "known_error": "In our tests on over 100 crystals, our DFT code's and VASP's mean charges of an element differed by 0.01 e in the median, and by about 0.3 e at most, in perchlorates, where our DFT code's match a calculation with all the electrons."}, "notes": ["A Bader charge is not an oxidation state: in a salt it's usually smaller, and in an alloy it also counts how the atoms share the space.", "Our own script averages the atoms' charges, and gives any maximum of the density on a bond between two like atoms of a non-metal or metalloid to those atoms.", "The remaining notes are on the crystal's structure and ground state.", "In our tests on oxides, the gap in r²SCAN with a U missed measured ones by 0.5 eV on average, and was about as often too wide as too narrow.", "r²SCAN+U can choose the wrong magnetic order, or give one to a crystal that really has none."], "caution": "The crystal's structure or ground state is in some doubt; see the notes after the results.", "structure": {"cell": {"a": 7.229, "b": 8.554, "c": 9.603, "beta": 113.38}, "sites": [["Zn", "4e", 0.2326, 0.0648, 0.1108], ["Cr", "4e", 0.2884, 0.061, 0.6549], ["As", "4e", 0.0454, 0.7328, 0.7336], ["As", "4e", 0.463, 0.7313, 0.0321], ["O", "4e", 0.0118, 0.5897, 0.6064], ["O", "4e", 0.1463, 0.2442, 0.7085], ["O", "4e", 0.0995, 0.5964, 0.18], ["O", "4e", 0.239, 0.6593, 0.8953], ["O", "4e", 0.3714, 0.2431, 0.5511], ["O", "4e", 0.4336, 0.5982, 0.604], ["O", "4e", 0.4902, 0.0825, 0.3443]], "relaxed_in": "r²SCAN+U (U = 1 eV on Cr)", "starting_structure": "a calculated one from the Materials Project"}, "values": {"mean_charges_e": {"Zn": 1.46, "Cr": 1.54, "As": 2.86, "O": -1.25}, "mean_basin_volumes_Å3": {"Zn": 9.3, "Cr": 11.6, "As": 7.5, "O": 14.3}}, "ground_state": {"method": "r²SCAN+U", "program": "our DFT code", "energy_above_hull_meV_per_atom": 123, "magnetic_order": "antiferromagnetic", "kind_of_order_is_decided_in_this_method": false}, "notes_on_the_results": {"notes": ["The remaining notes are on the crystal's structure and ground state.", "The crystal's relaxation moved far from the starting structure.", "The magnetic order is undecided, since the lowest states are too close to rank with confidence.", "The gap depends on the order: in r²SCAN+U and on the same k-points, another state, with a net moment of 4.0 μB per formula unit, has a gap that is 0.06 eV narrower."]}, "run_times": {"this_property": ["Our DFT code, r²SCAN+U single point with Bader charges (44 atoms, 72 k-points, spin-polarised): 2.9 min on 16 vCPUs (Intel Xeon)."]}}